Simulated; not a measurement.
{"material": "amorphous Ga₀.₉Sc₀.₁O₀.₉₁N₀.₃₉ on 4H-SiC", "family": "amorphous insulators on GaN and silicon carbide", "design": {"channel": "4H-SiC", "host": "Ga", "guest": "Sc", "share": 0.1, "nitrogen": 0.3}, "what": "one periodic stack of partly crystallised Ga₀.₉Sc₀.₁O₀.₉₁N₀.₃₉ and 4H-SiC(0001), with two interfaces", "formula": "Ga46Sc5C120H24N23O54Si120", "method": "Quenched from the melt with the learned potential PET-MAD, and partly relaxed in r²SCAN with the channel's inner planes held. The barriers use this stack's line-up, HSE06 edges for the channel, and dielectric-dependent PBE0 edges for the vibrating glass. The channel is two mirrored halves, whose backs are capped with hydrogen and face each other across a gap.", "check_against_measurements": {"summary": "Barriers for holes were compared with 18 photoemission values from three groups, mostly of simple oxides on GaN. A change of insulator within one group's values was 0.63 eV off, against 1.03 eV for predicting no change, but among the metal oxides alone it was hardly better than predicting no change. Barriers for electrons failed the same check (1.6 eV off, no better than no change), and oxynitrides, the interface's own dipole and the other properties are unchecked.", "properties": {"barrier for holes": {"bar": "missed, with an error in a change of 0.63 eV, where 0.5 was allowed and predicting no change gives 1.03", "least_change_taken_as_resolved": "0.65 eV"}}, "failed": {"barrier for electrons": "an error in a change of 1.63 eV, against a bar of 0.50 and 1.60 for predicting no change"}}, "known_limit": "Against 12 measured cases on GaN and SiC, ten of this method's conduction edges were within about 0.8 eV, as often high as low. MgO's was about 3 eV too low, and that of an oxide of Al and Ti 1.5 eV too high. So a change in the barrier for electrons between insulators was no better than predicting none.", "caveats": ["By our own rule, a cell is partly crystallised if its cations' strongest Bragg peak is over half a perfect crystal's. Glassy ones have 0.15 to 0.4 of it, and some lie between.", "The hybrid's gaps of these glasses can miss those of real films by about 2 eV either way. Silica's is 9.9 eV against a measured 8.9 (Afanas'ev and Stesmans, 2000), and MgO's barriers on GaN are 2.3 eV for holes and 0.1 for electrons, against a measured 1.2 and 2.8 (Supardan and colleagues, 2019)."], "quench_ps": 13.8, "partly_crystallised": true, "strongest_bragg_peak_of_the_cations": 0.509, "barriers_ev": {"electrons": -1.242, "holes": 1.683}, "r2scan_gap_at_one_k_point_ev": 1.899, "largest_force_left_ev_angstrom": 0.076, "structure_from_learned_potential": {"lattice_angstrom": [[9.228, 5.328, 0.0], [-9.228, 5.328, 0.0], [0.0, 0.0, 45.393]], "sites_fractional": [["Si", 0.0, 0.5042, 0.6041], ["Si", 0.1718, 0.8379, 0.6018], ["Si", 0.9997, 0.002, 0.6035], ["Si", 0.1655, 0.3361, 0.6038], ["Si", 0.3358, 0.6711, 0.6028], ["Si", 0.333, 0.1712, 0.604], ["Si", 0.5012, 0.5024, 0.6034], ["Si", 0.6669, 0.8337, 0.6044], ["Si", 0.5032, 0.005, 0.6037], ["Si", 0.669, 0.3398, 0.6043], ["Si", 0.8319, 0.668, 0.6028], ["Si", 0.8334, 0.1677, 0.6063], ["C", 0.1687, 0.6694, 0.5892], ["C", 0.3367, 0.0062, 0.5897], ["C", 0.166, 0.169, 0.5899], ["C", 0.3344, 0.5023, 0.5901], ["C", 0.5029, 0.8371, 0.5898], ["C", 0.5004, 0.3357, 0.5903], ["C", 0.6662, 0.6683, 0.5896], ["C", 0.8325, 0.0009, 0.5906], ["C", 0.6693, 0.1719, 0.5909], ["C", 0.8336, 0.5035, 0.5892], ["C", 0.0008, 0.835, 0.59], ["C", 0.9988, 0.3349, 0.5906], ["Si", 0.1669, 0.6667, 0.548], ["Si", 0.3342, 0.0014, 0.5482], ["Si", 0.1662, 0.167, 0.5484], ["Si", 0.3334, 0.5003, 0.5483], ["Si", 0.5008, 0.8341, 0.5483], ["Si", 0.5, 0.3335, 0.5485], ["Si", 0.6664, 0.6669, 0.5481], ["Si", 0.8329, 0.0004, 0.5488], ["Si", 0.6676, 0.1678, 0.5489], ["Si", 0.8333, 0.5003, 0.5482], ["Si", 0.9999, 0.8334, 0.5482], ["Si", 0.9993, 0.3332, 0.5489], ["C", 0.1667, 0.5, 0.5345], ["C", 0.3333, 0.8333, 0.5345], ["C", 0.1667, 1.0, 0.5345], ["C", 0.3333, 0.3333, 0.5345], ["C", 0.5, 0.6667, 0.5345], ["C", 0.5, 0.1667, 0.5345], ["C", 0.6667, 0.5, 0.5345], ["C", 0.8333, 0.8333, 0.5345], ["C", 0.6667, 1.0, 0.5345], ["C", 0.8333, 0.3333, 0.5345], ["C", 0.0, 0.6667, 0.5345], ["C", 0.0, 0.1667, 0.5345], ["Si", 0.1667, 0.5, 0.4928], ["Si", 0.3333, 0.8333, 0.4928], ["Si", 0.1667, 1.0, 0.4928], ["Si", 0.3333, 0.3333, 0.4928], ["Si", 0.5, 0.6667, 0.4928], ["Si", 0.5, 0.1667, 0.4928], ["Si", 0.6667, 0.5, 0.4928], ["Si", 0.8333, 0.8333, 0.4928], ["Si", 0.6667, 1.0, 0.4928], ["Si", 0.8333, 0.3333, 0.4928], ["Si", 0.0, 0.6667, 0.4928], ["Si", 0.0, 0.1667, 0.4928], ["C", 0.1667, 0.6667, 0.4789], ["C", 0.3333, 0.0, 0.4789], ["C", 0.1667, 0.1667, 0.4789], ["C", 0.3333, 0.5, 0.4789], ["C", 0.5, 0.8333, 0.4789], ["C", 0.5, 0.3333, 0.4789], ["C", 0.6667, 0.6667, 0.4789], ["C", 0.8333, 0.0, 0.4789], ["C", 0.6667, 0.1667, 0.4789], ["C", 0.8333, 0.5, 0.4789], ["C", 0.0, 0.8333, 0.4789], ["C", 0.0, 0.3333, 0.4789], ["Si", 0.1667, 0.6667, 0.4373], ["Si", 0.3333, 0.0, 0.4373], ["Si", 0.1667, 0.1667, 0.4373], ["Si", 0.3333, 0.5, 0.4373], ["Si", 0.5, 0.8333, 0.4373], ["Si", 0.5, 0.3333, 0.4373], ["Si", 0.6667, 0.6667, 0.4373], ["Si", 0.8333, 0.0, 0.4373], ["Si", 0.6667, 0.1667, 0.4373], ["Si", 0.8333, 0.5, 0.4373], ["Si", 0.0, 0.8333, 0.4373], ["Si", 0.0, 0.3333, 0.4373], ["C", 1.0, 0.5, 0.4236], ["C", 0.1667, 0.8333, 0.4236], ["C", 0.0, 0.0, 0.4236], ["C", 0.1667, 0.3333, 0.4236], ["C", 0.3333, 0.6667, 0.4236], ["C", 0.3333, 0.1667, 0.4236], ["C", 0.5, 0.5, 0.4236], ["C", 0.6667, 0.8333, 0.4236], ["C", 0.5, 1.0, 0.4236], ["C", 0.6667, 0.3333, 0.4236], ["C", 0.8333, 0.6667, 0.4236], ["C", 0.8333, 0.1667, 0.4236], ["Si", 1.0, 0.5, 0.3818], ["Si", 0.1667, 0.8333, 0.3818], ["Si", 0.0, 0.0, 0.3818], ["Si", 0.1667, 0.3333, 0.3818], ["Si", 0.3333, 0.6667, 0.3818], ["Si", 0.3333, 0.1667, 0.3818], ["Si", 0.5, 0.5, 0.3818], ["Si", 0.6667, 0.8333, 0.3818], ["Si", 0.5, 1.0, 0.3818], ["Si", 0.6667, 0.3333, 0.3818], ["Si", 0.8333, 0.6667, 0.3818], ["Si", 0.8333, 0.1667, 0.3818], ["C", 0.1667, 0.6667, 0.3679], ["C", 0.3333, 0.0, 0.3679], ["C", 0.1667, 0.1667, 0.3679], ["C", 0.3333, 0.5, 0.3679], ["C", 0.5, 0.8333, 0.3679], ["C", 0.5, 0.3333, 0.3679], ["C", 0.6667, 0.6667, 0.3679], ["C", 0.8333, 0.0, 0.3679], ["C", 0.6667, 0.1667, 0.3679], ["C", 0.8333, 0.5, 0.3679], ["C", 0.0, 0.8333, 0.3679], ["C", 0.0, 0.3333, 0.3679], ["H", 0.1667, 0.6667, 0.3444], ["H", 0.3333, 0.0, 0.3444], ["H", 0.1667, 0.1667, 0.3444], ["H", 0.3333, 0.5, 0.3444], ["H", 0.5, 0.8333, 0.3444], ["H", 0.5, 0.3333, 0.3444], ["H", 0.6667, 0.6667, 0.3444], ["H", 0.8333, 0.0, 0.3444], ["H", 0.6667, 0.1667, 0.3444], ["H", 0.8333, 0.5, 0.3444], ["H", 0.0, 0.8333, 0.3444], ["H", 0.0, 0.3333, 0.3444], ["Si", 0.9981, 0.4998, 0.0008], ["Si", 0.165, 0.8349, 0.9995], ["Si", 0.9953, 0.9999, 0.9999], ["Si", 0.1667, 0.3351, 0.9991], ["Si", 0.3243, 0.6634, 1.0], ["Si", 0.3324, 0.1679, 0.999], ["Si", 0.497, 0.5032, 0.9989], ["Si", 0.6614, 0.8356, 0.9989], ["Si", 0.495, 0.0041, 0.0014], ["Si", 0.6671, 0.3367, 0.0011], ["Si", 0.8319, 0.6689, 0.0005], ["Si", 0.8296, 0.1637, 0.0015], ["C", 0.1626, 0.6671, 0.0144], ["C", 0.3302, 0.0026, 0.0143], ["C", 0.1655, 0.1679, 0.0127], ["C", 0.3316, 0.5006, 0.0139], ["C", 0.4948, 0.8341, 0.0131], ["C", 0.4989, 0.3362, 0.0132], ["C", 0.6641, 0.6695, 0.0129], ["C", 0.8283, 0.9977, 0.0142], ["C", 0.6646, 0.1688, 0.0145], ["C", 0.8326, 0.5024, 0.0143], ["C", 0.998, 0.8341, 0.014], ["C", 0.9988, 0.3323, 0.0138], ["Si", 0.166, 0.6668, 0.0555], ["Si", 0.3326, 0.0005, 0.0556], ["Si", 0.1668, 0.1671, 0.0549], ["Si", 0.3331, 0.4999, 0.0553], ["Si", 0.4991, 0.8333, 0.0552], ["Si", 0.4995, 0.3339, 0.0551], ["Si", 0.666, 0.6674, 0.0551], ["Si", 0.8322, 0.999, 0.0556], ["Si", 0.6662, 0.1671, 0.0559], ["Si", 0.8335, 0.5007, 0.0558], ["Si", 0.9998, 0.8333, 0.0554], ["Si", 0.0003, 0.3331, 0.0554], ["C", 0.1667, 0.5, 0.0692], ["C", 0.3333, 0.8333, 0.0692], ["C", 0.1667, 1.0, 0.0692], ["C", 0.3333, 0.3333, 0.0692], ["C", 0.5, 0.6667, 0.0692], ["C", 0.5, 0.1667, 0.0692], ["C", 0.6667, 0.5, 0.0692], ["C", 0.8333, 0.8333, 0.0692], ["C", 0.6667, 1.0, 0.0692], ["C", 0.8333, 0.3333, 0.0692], ["C", 0.0, 0.6667, 0.0692], ["C", 0.0, 0.1667, 0.0692], ["Si", 0.1667, 0.5, 0.1109], ["Si", 0.3333, 0.8333, 0.1109], ["Si", 0.1667, 1.0, 0.1109], ["Si", 0.3333, 0.3333, 0.1109], ["Si", 0.5, 0.6667, 0.1109], ["Si", 0.5, 0.1667, 0.1109], ["Si", 0.6667, 0.5, 0.1109], ["Si", 0.8333, 0.8333, 0.1109], ["Si", 0.6667, 1.0, 0.1109], ["Si", 0.8333, 0.3333, 0.1109], ["Si", 0.0, 0.6667, 0.1109], ["Si", 0.0, 0.1667, 0.1109], ["C", 0.1667, 0.6667, 0.1248], ["C", 0.3333, 0.0, 0.1248], ["C", 0.1667, 0.1667, 0.1248], ["C", 0.3333, 0.5, 0.1248], ["C", 0.5, 0.8333, 0.1248], ["C", 0.5, 0.3333, 0.1248], ["C", 0.6667, 0.6667, 0.1248], ["C", 0.8333, 0.0, 0.1248], ["C", 0.6667, 0.1667, 0.1248], ["C", 0.8333, 0.5, 0.1248], ["C", 0.0, 0.8333, 0.1248], ["C", 0.0, 0.3333, 0.1248], ["Si", 0.1667, 0.6667, 0.1664], ["Si", 0.3333, 0.0, 0.1664], ["Si", 0.1667, 0.1667, 0.1664], ["Si", 0.3333, 0.5, 0.1664], ["Si", 0.5, 0.8333, 0.1664], ["Si", 0.5, 0.3333, 0.1664], ["Si", 0.6667, 0.6667, 0.1664], ["Si", 0.8333, 0.0, 0.1664], ["Si", 0.6667, 0.1667, 0.1664], ["Si", 0.8333, 0.5, 0.1664], ["Si", 0.0, 0.8333, 0.1664], ["Si", 0.0, 0.3333, 0.1664], ["C", 1.0, 0.5, 0.1802], ["C", 0.1667, 0.8333, 0.1802], ["C", 0.0, 0.0, 0.1802], ["C", 0.1667, 0.3333, 0.1802], ["C", 0.3333, 0.6667, 0.1802], ["C", 0.3333, 0.1667, 0.1802], ["C", 0.5, 0.5, 0.1802], ["C", 0.6667, 0.8333, 0.1802], ["C", 0.5, 1.0, 0.1802], ["C", 0.6667, 0.3333, 0.1802], ["C", 0.8333, 0.6667, 0.1802], ["C", 0.8333, 0.1667, 0.1802], ["Si", 1.0, 0.5, 0.2219], ["Si", 0.1667, 0.8333, 0.2219], ["Si", 0.0, 0.0, 0.2219], ["Si", 0.1667, 0.3333, 0.2219], ["Si", 0.3333, 0.6667, 0.2219], ["Si", 0.3333, 0.1667, 0.2219], ["Si", 0.5, 0.5, 0.2219], ["Si", 0.6667, 0.8333, 0.2219], ["Si", 0.5, 1.0, 0.2219], ["Si", 0.6667, 0.3333, 0.2219], ["Si", 0.8333, 0.6667, 0.2219], ["Si", 0.8333, 0.1667, 0.2219], ["C", 0.1667, 0.6667, 0.2358], ["C", 0.3333, 0.0, 0.2358], ["C", 0.1667, 0.1667, 0.2358], ["C", 0.3333, 0.5, 0.2358], ["C", 0.5, 0.8333, 0.2358], ["C", 0.5, 0.3333, 0.2358], ["C", 0.6667, 0.6667, 0.2358], ["C", 0.8333, 0.0, 0.2358], ["C", 0.6667, 0.1667, 0.2358], ["C", 0.8333, 0.5, 0.2358], ["C", 0.0, 0.8333, 0.2358], ["C", 0.0, 0.3333, 0.2358], ["H", 0.1667, 0.6667, 0.2593], ["H", 0.3333, 0.0, 0.2593], ["H", 0.1667, 0.1667, 0.2593], ["H", 0.3333, 0.5, 0.2593], ["H", 0.5, 0.8333, 0.2593], ["H", 0.5, 0.3333, 0.2593], ["H", 0.6667, 0.6667, 0.2593], ["H", 0.8333, 0.0, 0.2593], ["H", 0.6667, 0.1667, 0.2593], ["H", 0.8333, 0.5, 0.2593], ["H", 0.0, 0.8333, 0.2593], ["H", 0.0, 0.3333, 0.2593], ["N", 0.3465, 0.5062, 0.6862], ["O", 0.1503, 0.3394, 0.749], ["O", 0.3454, 0.1777, 0.9626], ["Sc", 0.8259, 0.3338, 0.6683], ["N", 0.1618, 0.069, 0.8529], ["O", 0.7451, 0.535, 0.9081], ["Ga", 0.8559, 0.1639, 0.7893], ["Ga", 0.6523, 0.6684, 0.7313], ["O", 0.5045, 0.0028, 0.6396], ["Ga", 0.1669, 0.228, 0.779], ["Ga", 0.3983, 0.167, 0.7809], ["O", 0.3132, 0.995, 0.6881], ["Ga", 0.438, 0.5428, 0.8758], ["O", 0.2999, 0.6453, 0.7389], ["O", 0.2168, 0.0903, 0.7617], ["N", 0.9987, 0.5134, 0.6412], ["Ga", 0.1491, 0.6366, 0.7608], ["O", 0.9903, 0.8696, 0.9082], ["O", 0.6768, 0.1715, 0.6962], ["O", 0.9812, 0.9865, 0.9646], ["Ga", 0.5017, 0.6813, 0.6679], ["O", 0.1399, 0.6461, 0.9132], ["N", 0.7569, 0.2466, 0.8059], ["Ga", 0.8472, 0.4146, 0.8363], ["N", 0.0079, 0.3487, 0.6925], ["O", 0.6743, 0.6745, 0.6886], ["N", 0.6602, 0.1481, 0.9179], ["O", 0.4512, 0.669, 0.846], ["N", 0.4986, 0.5093, 0.9601], ["Ga", 0.6071, 0.3728, 0.8843], ["N", 0.1637, 0.8403, 0.9623], ["Ga", 0.9683, 0.3091, 0.7313], ["O", 0.9917, 0.4827, 0.9648], ["O", 0.3305, 0.0067, 0.9053], ["N", 0.0084, 0.1537, 0.8039], ["Ga", 0.1647, 0.8455, 0.7079], ["Sc", 0.8371, 0.3075, 0.9403], ["Ga", 0.3365, 0.3375, 0.6678], ["N", 0.0128, 0.8351, 0.6835], ["O", 0.8252, 0.6681, 0.6397], ["O", 0.6659, 0.8204, 0.6409], ["Ga", 0.7251, 0.145, 0.8797], ["O", 0.6264, 0.8172, 0.7414], ["Ga", 0.3067, 0.4806, 0.7262], ["Ga", 0.2122, 0.9324, 0.8335], ["O", 0.1831, 0.8465, 0.638], ["O", 0.8301, 0.6671, 0.9635], ["O", 0.9302, 0.4559, 0.75], ["Ga", 0.621, 0.1283, 0.7349], ["O", 0.9056, 0.1515, 0.8676], ["Ga", 0.848, 0.8483, 0.6706], ["N", 0.8308, 0.1637, 0.644], ["Ga", 0.0068, 0.6787, 0.66], ["O", 0.5017, 0.3148, 0.919], ["Ga", 0.4056, 0.8919, 0.882], ["Ga", 0.3549, 0.8676, 0.6644], ["O", 0.0116, 0.351, 0.9151], ["Ga", 0.4675, 0.6663, 0.94], ["Ga", 0.6314, 0.8316, 0.8545], ["Ga", 0.2988, 0.2724, 0.8431], ["Sc", 0.8662, 0.7206, 0.8212], ["O", 0.5069, 0.5037, 0.6404], ["Ga", 0.9058, 0.5961, 0.7254], ["N", 0.5844, 0.9828, 0.857], ["Ga", 0.5871, 0.1273, 0.8298], ["N", 0.3068, 0.6515, 0.9624], ["Ga", 0.1711, 0.0406, 0.8956], ["O", 0.6765, 0.3597, 0.6405], ["Ga", 0.8165, 0.9775, 0.7316], ["Ga", 0.9939, 0.1791, 0.6715], ["Ga", 0.677, 0.0183, 0.6712], ["Ga", 0.0556, 0.3411, 0.8762], ["Ga", 0.6571, 0.4951, 0.9449], ["O", 0.8127, 0.1483, 0.9657], ["N", 0.0266, 0.4795, 0.8551], ["O", 0.0004, 0.9988, 0.6398], ["N", 0.4569, 0.8287, 0.9174], ["Ga", 0.8227, 0.7185, 0.8889], ["O", 0.1735, 0.5931, 0.7964], ["O", 0.2318, 0.3985, 0.8555], ["N", 0.2455, 0.7987, 0.8552], ["N", 0.5712, 0.263, 0.7564], ["Ga", 0.4614, 0.8198, 0.7265], ["O", 0.8057, 0.5185, 0.8061], ["Ga", 0.1486, 0.4958, 0.9398], ["O", 0.1675, 0.1779, 0.6845], ["O", 0.4807, 0.404, 0.8608], ["Ga", 0.667, 0.5063, 0.665], ["O", 0.3371, 0.2891, 0.8019], ["O", 0.8046, 0.8734, 0.8356], ["O", 0.3418, 0.6773, 0.6391], ["O", 0.1783, 0.3462, 0.9627], ["O", 0.4741, 0.4962, 0.7429], ["O", 0.3237, 0.1776, 0.6403], ["O", 0.1799, 0.7007, 0.6858], ["O", 0.1697, 0.3428, 0.64], ["Ga", 0.5488, 0.3815, 0.7285], ["Sc", 0.2359, 0.601, 0.835], ["Ga", 0.0021, 0.8421, 0.9481], ["O", 0.6478, 0.7193, 0.8858], ["Ga", 0.6191, 0.9792, 0.94], ["N", 0.6819, 0.2852, 0.8601], ["O", 0.4587, 0.9648, 0.7466], ["O", 0.3556, 0.5102, 0.9127], ["O", 0.6813, 0.3481, 0.9644], ["N", 0.5014, 0.8467, 0.686], ["Ga", 0.4671, 0.137, 0.9342], ["Ga", 0.9742, 0.0581, 0.8401], ["Ga", 0.1711, 0.0217, 0.6651], ["O", 0.401, 0.0656, 0.8142], ["Sc", 0.1676, 0.5145, 0.6673], ["O", 0.4913, 0.0149, 0.9648], ["N", 0.8382, 0.0012, 0.6905], ["O", 0.0648, 0.8547, 0.8043], ["N", 0.0803, 0.7526, 0.7437], ["N", 0.8102, 0.1403, 0.7489], ["Ga", 0.2777, 0.792, 0.939], ["O", 0.8396, 0.5244, 0.6884], ["N", 0.9182, 0.6803, 0.8593], ["Ga", 0.3251, 0.3301, 0.9378], ["O", 0.5159, 0.3626, 0.6893], ["Ga", 0.7547, 0.3818, 0.7769], ["Ga", 0.06, 0.8998, 0.7646], ["Ga", 0.0681, 0.6551, 0.8761], ["O", 0.2011, 0.2099, 0.9094], ["O", 0.7331, 0.5559, 0.7422], ["O", 0.6428, 0.8371, 0.9618], ["O", 0.8892, 0.8766, 0.7517]]}, "structure_after_r2scan": {"lattice_angstrom": [[9.228, 5.328, 0.0], [-9.228, 5.328, 0.0], [0.0, 0.0, 45.393]], "sites_fractional": [["Si", 0.9991, 0.4998, 0.604], ["Si", 0.1706, 0.8344, 0.6018], ["Si", 0.9993, 0.998, 0.6034], ["Si", 0.165, 0.3321, 0.6036], ["Si", 0.335, 0.6674, 0.6028], ["Si", 0.3324, 0.1674, 0.6038], ["Si", 0.5007, 0.4989, 0.6032], ["Si", 0.6665, 0.8304, 0.6042], ["Si", 0.5018, 0.0007, 0.6038], ["Si", 0.6682, 0.3356, 0.604], ["Si", 0.8316, 0.6648, 0.6026], ["Si", 0.8328, 0.1632, 0.6062], ["C", 0.1679, 0.6662, 0.5893], ["C", 0.3357, 0.0026, 0.5897], ["C", 0.1655, 0.1656, 0.5899], ["C", 0.3338, 0.4991, 0.5901], ["C", 0.502, 0.8337, 0.5898], ["C", 0.5, 0.3326, 0.5902], ["C", 0.6659, 0.6654, 0.5896], ["C", 0.8324, 0.9976, 0.5906], ["C", 0.6683, 0.1679, 0.591], ["C", 0.8331, 0.5003, 0.5893], ["C", 0.0003, 0.8318, 0.5899], ["C", 0.9983, 0.3313, 0.5906], ["Si", 0.1668, 0.6662, 0.5481], ["Si", 0.3341, 0.0009, 0.5482], ["Si", 0.1661, 0.1664, 0.5483], ["Si", 0.3333, 0.4997, 0.5483], ["Si", 0.5007, 0.8335, 0.5483], ["Si", 0.4999, 0.333, 0.5484], ["Si", 0.6664, 0.6664, 0.5481], ["Si", 0.833, 0.9998, 0.5487], ["Si", 0.6674, 0.1671, 0.5489], ["Si", 0.8333, 0.4999, 0.5481], ["Si", 0.9997, 0.8328, 0.5481], ["Si", 0.9991, 0.3325, 0.5488], ["C", 0.1667, 0.5, 0.5345], ["C", 0.3333, 0.8333, 0.5345], ["C", 0.1667, 1.0, 0.5345], ["C", 0.3333, 0.3333, 0.5345], ["C", 0.5, 0.6667, 0.5345], ["C", 0.5, 0.1667, 0.5345], ["C", 0.6667, 0.5, 0.5345], ["C", 0.8333, 0.8333, 0.5345], ["C", 0.6667, 1.0, 0.5345], ["C", 0.8333, 0.3333, 0.5345], ["C", 0.0, 0.6667, 0.5345], ["C", 0.0, 0.1667, 0.5345], ["Si", 0.1667, 0.5, 0.4928], ["Si", 0.3333, 0.8333, 0.4928], ["Si", 0.1667, 1.0, 0.4928], ["Si", 0.3333, 0.3333, 0.4928], ["Si", 0.5, 0.6667, 0.4928], ["Si", 0.5, 0.1667, 0.4928], ["Si", 0.6667, 0.5, 0.4928], ["Si", 0.8333, 0.8333, 0.4928], ["Si", 0.6667, 1.0, 0.4928], ["Si", 0.8333, 0.3333, 0.4928], ["Si", 0.0, 0.6667, 0.4928], ["Si", 0.0, 0.1667, 0.4928], ["C", 0.1667, 0.6667, 0.4789], ["C", 0.3333, 0.0, 0.4789], ["C", 0.1667, 0.1667, 0.4789], ["C", 0.3333, 0.5, 0.4789], ["C", 0.5, 0.8333, 0.4789], ["C", 0.5, 0.3333, 0.4789], ["C", 0.6667, 0.6667, 0.4789], ["C", 0.8333, 0.0, 0.4789], ["C", 0.6667, 0.1667, 0.4789], ["C", 0.8333, 0.5, 0.4789], ["C", 0.0, 0.8333, 0.4789], ["C", 0.0, 0.3333, 0.4789], ["Si", 0.1667, 0.6667, 0.4373], ["Si", 0.3333, 0.0, 0.4373], ["Si", 0.1667, 0.1667, 0.4373], ["Si", 0.3333, 0.5, 0.4373], ["Si", 0.5, 0.8333, 0.4373], ["Si", 0.5, 0.3333, 0.4373], ["Si", 0.6667, 0.6667, 0.4373], ["Si", 0.8333, 0.0, 0.4373], ["Si", 0.6667, 0.1667, 0.4373], ["Si", 0.8333, 0.5, 0.4373], ["Si", 0.0, 0.8333, 0.4373], ["Si", 0.0, 0.3333, 0.4373], ["C", 1.0, 0.5, 0.4236], ["C", 0.1667, 0.8333, 0.4236], ["C", 0.0, 0.0, 0.4236], ["C", 0.1667, 0.3333, 0.4236], ["C", 0.3333, 0.6667, 0.4236], ["C", 0.3333, 0.1667, 0.4236], ["C", 0.5, 0.5, 0.4236], ["C", 0.6667, 0.8333, 0.4236], ["C", 0.5, 1.0, 0.4236], ["C", 0.6667, 0.3333, 0.4236], ["C", 0.8333, 0.6667, 0.4236], ["C", 0.8333, 0.1667, 0.4236], ["Si", 1.0, 0.5, 0.3818], ["Si", 0.1667, 0.8333, 0.3818], ["Si", 0.0, 0.0, 0.3818], ["Si", 0.1667, 0.3333, 0.3818], ["Si", 0.3333, 0.6667, 0.3818], ["Si", 0.3333, 0.1667, 0.3818], ["Si", 0.5, 0.5, 0.3818], ["Si", 0.6667, 0.8333, 0.3818], ["Si", 0.5, 1.0, 0.3818], ["Si", 0.6667, 0.3333, 0.3818], ["Si", 0.8333, 0.6667, 0.3818], ["Si", 0.8333, 0.1667, 0.3818], ["C", 0.1667, 0.6667, 0.3679], ["C", 0.3333, 0.0, 0.3679], ["C", 0.1667, 0.1667, 0.3679], ["C", 0.3333, 0.5, 0.3679], ["C", 0.5, 0.8333, 0.3679], ["C", 0.5, 0.3333, 0.3679], ["C", 0.6667, 0.6667, 0.3679], ["C", 0.8333, 0.0, 0.3679], ["C", 0.6667, 0.1667, 0.3679], ["C", 0.8333, 0.5, 0.3679], ["C", 0.0, 0.8333, 0.3679], ["C", 0.0, 0.3333, 0.3679], ["H", 0.1667, 0.6667, 0.3444], ["H", 0.3333, 0.0, 0.3444], ["H", 0.1667, 0.1667, 0.3444], ["H", 0.3333, 0.5, 0.3444], ["H", 0.5, 0.8333, 0.3444], ["H", 0.5, 0.3333, 0.3444], ["H", 0.6667, 0.6667, 0.3444], ["H", 0.8333, 0.0, 0.3444], ["H", 0.6667, 0.1667, 0.3444], ["H", 0.8333, 0.5, 0.3444], ["H", 0.0, 0.8333, 0.3444], ["H", 0.0, 0.3333, 0.3444], ["Si", 0.9994, 0.4987, 0.0009], ["Si", 0.1669, 0.8338, 0.9994], ["Si", 0.9972, 0.9989, 0.9998], ["Si", 0.1685, 0.3338, 0.9991], ["Si", 0.3265, 0.6624, 1.0], ["Si", 0.3343, 0.1667, 0.9989], ["Si", 0.4991, 0.5016, 0.999], ["Si", 0.6637, 0.8345, 0.9991], ["Si", 0.4971, 0.0029, 0.0014], ["Si", 0.6687, 0.3352, 0.0012], ["Si", 0.8335, 0.668, 0.0005], ["Si", 0.8314, 0.1626, 0.0015], ["C", 0.1643, 0.6661, 0.0142], ["C", 0.332, 0.0013, 0.0141], ["C", 0.1669, 0.1667, 0.0126], ["C", 0.3334, 0.4997, 0.0138], ["C", 0.4967, 0.8333, 0.0131], ["C", 0.5004, 0.3347, 0.0132], ["C", 0.6658, 0.6683, 0.0129], ["C", 0.8306, 0.9972, 0.0142], ["C", 0.6662, 0.1676, 0.0145], ["C", 0.8339, 0.5015, 0.0142], ["C", 0.9998, 0.8333, 0.0139], ["C", 0.0003, 0.3314, 0.0137], ["Si", 0.1662, 0.6666, 0.0555], ["Si", 0.3328, 0.0003, 0.0555], ["Si", 0.1669, 0.1668, 0.0548], ["Si", 0.3334, 0.4998, 0.0553], ["Si", 0.4992, 0.8331, 0.0552], ["Si", 0.4998, 0.3336, 0.0551], ["Si", 0.6663, 0.6672, 0.0551], ["Si", 0.8326, 0.9989, 0.0555], ["Si", 0.6663, 0.1669, 0.0558], ["Si", 0.8337, 0.5006, 0.0557], ["Si", 0.0, 0.8331, 0.0553], ["Si", 0.0006, 0.3328, 0.0554], ["C", 0.1667, 0.5, 0.0692], ["C", 0.3333, 0.8333, 0.0692], ["C", 0.1667, 1.0, 0.0692], ["C", 0.3333, 0.3333, 0.0692], ["C", 0.5, 0.6667, 0.0692], ["C", 0.5, 0.1667, 0.0692], ["C", 0.6667, 0.5, 0.0692], ["C", 0.8333, 0.8333, 0.0692], ["C", 0.6667, 1.0, 0.0692], ["C", 0.8333, 0.3333, 0.0692], ["C", 0.0, 0.6667, 0.0692], ["C", 0.0, 0.1667, 0.0692], ["Si", 0.1667, 0.5, 0.1109], ["Si", 0.3333, 0.8333, 0.1109], ["Si", 0.1667, 1.0, 0.1109], ["Si", 0.3333, 0.3333, 0.1109], ["Si", 0.5, 0.6667, 0.1109], ["Si", 0.5, 0.1667, 0.1109], ["Si", 0.6667, 0.5, 0.1109], ["Si", 0.8333, 0.8333, 0.1109], ["Si", 0.6667, 1.0, 0.1109], ["Si", 0.8333, 0.3333, 0.1109], ["Si", 0.0, 0.6667, 0.1109], ["Si", 0.0, 0.1667, 0.1109], ["C", 0.1667, 0.6667, 0.1248], ["C", 0.3333, 0.0, 0.1248], ["C", 0.1667, 0.1667, 0.1248], ["C", 0.3333, 0.5, 0.1248], ["C", 0.5, 0.8333, 0.1248], ["C", 0.5, 0.3333, 0.1248], ["C", 0.6667, 0.6667, 0.1248], ["C", 0.8333, 0.0, 0.1248], ["C", 0.6667, 0.1667, 0.1248], ["C", 0.8333, 0.5, 0.1248], ["C", 0.0, 0.8333, 0.1248], ["C", 0.0, 0.3333, 0.1248], ["Si", 0.1667, 0.6667, 0.1664], ["Si", 0.3333, 0.0, 0.1664], ["Si", 0.1667, 0.1667, 0.1664], ["Si", 0.3333, 0.5, 0.1664], ["Si", 0.5, 0.8333, 0.1664], ["Si", 0.5, 0.3333, 0.1664], ["Si", 0.6667, 0.6667, 0.1664], ["Si", 0.8333, 0.0, 0.1664], ["Si", 0.6667, 0.1667, 0.1664], ["Si", 0.8333, 0.5, 0.1664], ["Si", 0.0, 0.8333, 0.1664], ["Si", 0.0, 0.3333, 0.1664], ["C", 1.0, 0.5, 0.1802], ["C", 0.1667, 0.8333, 0.1802], ["C", 0.0, 0.0, 0.1802], ["C", 0.1667, 0.3333, 0.1802], ["C", 0.3333, 0.6667, 0.1802], ["C", 0.3333, 0.1667, 0.1802], ["C", 0.5, 0.5, 0.1802], ["C", 0.6667, 0.8333, 0.1802], ["C", 0.5, 1.0, 0.1802], ["C", 0.6667, 0.3333, 0.1802], ["C", 0.8333, 0.6667, 0.1802], ["C", 0.8333, 0.1667, 0.1802], ["Si", 1.0, 0.5, 0.2219], ["Si", 0.1667, 0.8333, 0.2219], ["Si", 0.0, 0.0, 0.2219], ["Si", 0.1667, 0.3333, 0.2219], ["Si", 0.3333, 0.6667, 0.2219], ["Si", 0.3333, 0.1667, 0.2219], ["Si", 0.5, 0.5, 0.2219], ["Si", 0.6667, 0.8333, 0.2219], ["Si", 0.5, 1.0, 0.2219], ["Si", 0.6667, 0.3333, 0.2219], ["Si", 0.8333, 0.6667, 0.2219], ["Si", 0.8333, 0.1667, 0.2219], ["C", 0.1667, 0.6667, 0.2358], ["C", 0.3333, 0.0, 0.2358], ["C", 0.1667, 0.1667, 0.2358], ["C", 0.3333, 0.5, 0.2358], ["C", 0.5, 0.8333, 0.2358], ["C", 0.5, 0.3333, 0.2358], ["C", 0.6667, 0.6667, 0.2358], ["C", 0.8333, 0.0, 0.2358], ["C", 0.6667, 0.1667, 0.2358], ["C", 0.8333, 0.5, 0.2358], ["C", 0.0, 0.8333, 0.2358], ["C", 0.0, 0.3333, 0.2358], ["H", 0.1667, 0.6667, 0.2593], ["H", 0.3333, 0.0, 0.2593], ["H", 0.1667, 0.1667, 0.2593], ["H", 0.3333, 0.5, 0.2593], ["H", 0.5, 0.8333, 0.2593], ["H", 0.5, 0.3333, 0.2593], ["H", 0.6667, 0.6667, 0.2593], ["H", 0.8333, 0.0, 0.2593], ["H", 0.6667, 0.1667, 0.2593], ["H", 0.8333, 0.5, 0.2593], ["H", 0.0, 0.8333, 0.2593], ["H", 0.0, 0.3333, 0.2593], ["N", 0.3456, 0.4953, 0.686], ["O", 0.1477, 0.3245, 0.7488], ["O", 0.3491, 0.1767, 0.9624], ["Sc", 0.8209, 0.3222, 0.6683], ["N", 0.1712, 0.0659, 0.8531], ["O", 0.7531, 0.5325, 0.9083], ["Ga", 0.8627, 0.1558, 0.7893], ["Ga", 0.6386, 0.6469, 0.7295], ["O", 0.5024, 0.9951, 0.6397], ["Ga", 0.1728, 0.2191, 0.7792], ["Ga", 0.4083, 0.1651, 0.7816], ["O", 0.3133, 0.9854, 0.6879], ["Ga", 0.4474, 0.5399, 0.8757], ["O", 0.299, 0.6313, 0.7389], ["O", 0.2283, 0.0855, 0.7621], ["N", 0.9976, 0.5052, 0.6413], ["Ga", 0.1475, 0.6242, 0.7604], ["O", 0.9965, 0.8686, 0.9082], ["O", 0.6772, 0.1602, 0.6967], ["O", 0.9844, 0.9848, 0.9644], ["Ga", 0.4996, 0.67, 0.6671], ["O", 0.1475, 0.6451, 0.9132], ["N", 0.7675, 0.2436, 0.8058], ["Ga", 0.8588, 0.4123, 0.836], ["N", 0.0067, 0.3371, 0.6924], ["O", 0.6707, 0.6622, 0.6877], ["N", 0.6647, 0.1451, 0.9176], ["O", 0.4605, 0.667, 0.846], ["N", 0.5016, 0.5058, 0.96], ["Ga", 0.6175, 0.3705, 0.8843], ["N", 0.1665, 0.8383, 0.962], ["Ga", 0.9663, 0.2965, 0.7311], ["O", 0.9936, 0.4815, 0.9648], ["O", 0.3371, 0.0038, 0.9055], ["N", 0.0163, 0.1488, 0.8043], ["Ga", 0.1661, 0.836, 0.7079], ["Sc", 0.8402, 0.307, 0.9404], ["Ga", 0.3351, 0.3269, 0.6675], ["N", 0.011, 0.8235, 0.6842], ["O", 0.8256, 0.6629, 0.6398], ["O", 0.6657, 0.8167, 0.6408], ["Ga", 0.7359, 0.1433, 0.8801], ["O", 0.628, 0.8022, 0.7411], ["Ga", 0.3008, 0.4645, 0.7257], ["Ga", 0.2233, 0.9301, 0.834], ["O", 0.1802, 0.8404, 0.6382], ["O", 0.8321, 0.666, 0.9634], ["O", 0.9328, 0.4487, 0.7496], ["Ga", 0.6229, 0.1154, 0.7354], ["O", 0.9161, 0.1496, 0.8678], ["Ga", 0.8483, 0.8383, 0.6702], ["N", 0.8299, 0.1547, 0.6442], ["Ga", 0.006, 0.6694, 0.66], ["O", 0.509, 0.313, 0.9186], ["Ga", 0.4161, 0.8887, 0.882], ["Ga", 0.3564, 0.8579, 0.6643], ["O", 0.0152, 0.3506, 0.9151], ["Ga", 0.4714, 0.6638, 0.9401], ["Ga", 0.6408, 0.8287, 0.8545], ["Ga", 0.3082, 0.2694, 0.8434], ["Sc", 0.8766, 0.7186, 0.8208], ["O", 0.5066, 0.4988, 0.6402], ["Ga", 0.906, 0.5922, 0.7251], ["N", 0.5956, 0.981, 0.8571], ["Ga", 0.5993, 0.1265, 0.8302], ["N", 0.3104, 0.6502, 0.9622], ["Ga", 0.1786, 0.0385, 0.8959], ["O", 0.6769, 0.353, 0.6403], ["Ga", 0.8193, 0.9646, 0.732], ["Ga", 0.9928, 0.1676, 0.6714], ["Ga", 0.6776, 0.0055, 0.6711], ["Ga", 0.0663, 0.3387, 0.8767], ["Ga", 0.6612, 0.4934, 0.9449], ["O", 0.815, 0.1477, 0.9657], ["N", 0.0372, 0.4769, 0.8552], ["O", 0.9998, 0.9909, 0.6399], ["N", 0.4644, 0.8267, 0.9175], ["Ga", 0.8326, 0.7149, 0.8888], ["O", 0.175, 0.5899, 0.7966], ["O", 0.2421, 0.3959, 0.8557], ["N", 0.2564, 0.7957, 0.8552], ["N", 0.5784, 0.2545, 0.7565], ["Ga", 0.4614, 0.806, 0.7266], ["O", 0.8156, 0.5158, 0.8057], ["Ga", 0.1507, 0.4944, 0.9404], ["O", 0.1669, 0.1667, 0.6844], ["O", 0.491, 0.4012, 0.8607], ["Ga", 0.6657, 0.4973, 0.6645], ["O", 0.3441, 0.2845, 0.8022], ["O", 0.8142, 0.8701, 0.8354], ["O", 0.3403, 0.671, 0.6393], ["O", 0.1817, 0.3452, 0.9626], ["O", 0.4672, 0.4751, 0.7421], ["O", 0.3234, 0.1709, 0.6402], ["O", 0.1803, 0.6911, 0.6858], ["O", 0.168, 0.3352, 0.6399], ["Ga", 0.5498, 0.3665, 0.7279], ["Sc", 0.2448, 0.598, 0.8344], ["Ga", 0.005, 0.8405, 0.9482], ["O", 0.6579, 0.7159, 0.8854], ["Ga", 0.6247, 0.978, 0.9403], ["N", 0.6938, 0.2839, 0.8602], ["O", 0.4604, 0.9513, 0.7467], ["O", 0.3643, 0.5089, 0.9122], ["O", 0.6836, 0.3454, 0.9643], ["N", 0.5012, 0.8349, 0.686], ["Ga", 0.4723, 0.1358, 0.9344], ["Ga", 0.9841, 0.0551, 0.8406], ["Ga", 0.1709, 0.0108, 0.6646], ["O", 0.4126, 0.0649, 0.8149], ["Sc", 0.1653, 0.504, 0.6669], ["O", 0.4948, 0.013, 0.9646], ["N", 0.8383, 0.9896, 0.6908], ["O", 0.0772, 0.8516, 0.8048], ["N", 0.0822, 0.7444, 0.7437], ["N", 0.8108, 0.1275, 0.7491], ["Ga", 0.2833, 0.7922, 0.9389], ["O", 0.8373, 0.5135, 0.6886], ["N", 0.928, 0.6776, 0.8591], ["Ga", 0.33, 0.3291, 0.938], ["O", 0.5161, 0.3515, 0.6887], ["Ga", 0.7618, 0.3765, 0.7768], ["Ga", 0.071, 0.8953, 0.765], ["Ga", 0.078, 0.6528, 0.8759], ["O", 0.2073, 0.2081, 0.9094], ["O", 0.7316, 0.5476, 0.7415], ["O", 0.6459, 0.8344, 0.962], ["O", 0.9033, 0.8828, 0.7542]]}, "definitions": "The barrier for holes is the channel's valence edge less the insulator's, and that for electrons is the insulator's conduction edge less the channel's. By our own rule, the glass's valence edge passes over one filled level for every 20 anions, which in oxides usually puts it 0.2 to 0.7 eV under the highest, and with nitrogen can put it further. Its conduction edge passes over up to as many empty levels that are spread over fewer than ten atoms.", "run_times": ["r²SCAN and HSE06 on the channel's crystal (8 atoms): 8 s on 16 vCPUs (Intel Xeon).", "melt, quench and vibrations of the glass with PET-MAD, 6 runs (129 atoms): 952 to 2,418 s each on 4 vCPUs (AMD EPYC, Intel Xeon).", "r²SCAN relaxation of the glass in the DFT code, 6 runs (129 atoms): 241 to 746 s each on 16 vCPUs (AMD EPYC, Intel Xeon).", "levels of the glass in the DFT code, once with HSE06 and twice with dielectric-dependent PBE0, 6 runs (129 atoms): 669 to 1,073 s each on 16 vCPUs (AMD EPYC, Intel Xeon).", "melt and quench of the insulator on the channel with PET-MAD, 10 runs (296 atoms): 931 to 2,031 s each on 16 vCPUs (AMD EPYC, Intel Xeon).", "r²SCAN relaxation of the stack in the DFT code, 10 runs (392 atoms): 174 to 614 s each on 16 vCPUs (AMD EPYC, Intel Xeon)."]}